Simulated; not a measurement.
{"material": "AgZn with Sb on 2 of 10 Zn sites", "family": "alloyed compounds of solder joints and wire bonds", "design": {"compound": "AgZn", "pad_additive": "none", "pad_percent": 40, "solder_additive": "Sb", "solder_percent": 20}, "formula": "Ag5Zn4Sb", "started_from": "a measured structure of the plain compound (Wyckoff, Crystal Structures, volume 1, 1963; Crystallography Open Database 9008800)", "space_group_of_that_start": "Pm-3m", "method": "r²SCAN, at 0 K, with the cell and atoms relaxed and without spin–orbit coupling", "check_against_measurements": {"summary": "For plain compounds the change of volume passed its check against diffraction, where differences between two missed by 1.6 percentage points (root mean square, 106 crystals), or 2.1 for those of Fe and Co (19). So did an additive's effect on it in alloys without Fe or Co, missing by 0.8 in 10 series. The heat was compared with calorimetry on 52 crystals, and on 11 additions, whose effects it missed by 3.7 kJ for each mole of atoms, against a bar of 2.5, and the energy above rivals is unchecked.", "properties": {"change of volume": {"bar": "missed, with an error in an additive's effect of 1.01 percentage points in alloys with Fe or Co, the only ones that missed, against a bar of 1 and 1.7 for predicting no change", "least_change_taken_as_resolved": "2.2 percentage points"}, "heat of reaction": {"bar": "missed, with an error in a change of 11 kJ for each mole of atoms, against a bar of 8 and 27 for predicting no change", "least_change_taken_as_resolved": "11.1 kJ/mol of atoms"}}}, "warnings": "The compound is in the lowest of the ordered structures that were tried, which isn't always the one that is known, and it may form only when hot or under pressure. Most measured compounds of Cu, Ni, Fe and Co give out more heat than is calculated, so a positive heat needn't mean that one doesn't form. The rivals are the elements and a list of binary compounds, calculated in the same way, with no solid solutions or ternary compounds. Phonons aren't tested.", "volume_change_on_forming_from_the_solid_elements_percent": -1.13, "heat_of_formation_kJ_per_mole_of_atoms": 3.57, "energy_above_its_rivals_kJ_per_mole_of_atoms": 6.75, "rivals_lowest_mixture_by_shares_of_the_atoms": {"Ag": 0.2, "AgZn": 0.6, "ZnSb": 0.2}, "largest_move_of_an_atom_on_relaxing_angstrom": 0.79, "largest_strain_of_the_cells_shape_percent": 15.0, "passes_the_test_of_stability": false, "test_of_stability": "On relaxing, no atom moves by over 0.6 Å and the cell's shape strains by at most 12%. The crystal also lies at most 5 kJ for each mole of atoms above its rivals, or, if the compound without additives already lies above its own rivals, at most 5 kJ more than that.", "volume_cubic_angstrom_per_atom": 17.377, "density_g_per_cm3": 8.817, "structure_before_relaxing": {"cell_angstrom": [[7.2835, 0.0, 0.0], [-2.9134, 6.6754, 0.0], [-1.4567, -0.6358, 7.1079]], "symbols": ["Ag", "Sb", "Ag", "Zn", "Ag", "Zn", "Ag", "Zn", "Ag", "Zn", "Ag", "Zn", "Ag", "Sb", "Ag", "Zn", "Ag", "Zn", "Ag", "Zn"], "fractional_positions": [[-0.0, 0.6, 0.8], [0.75, 0.8, 0.65], [-0.0, 0.8, 0.4], [0.75, -0.0, 0.25], [0.5, 0.6, 0.3], [0.25, 0.8, 0.15], [0.0, 0.0, 0.0], [0.75, 0.2, 0.85], [0.5, 0.8, 0.9], [0.25, 0.0, 0.75], [0.0, 0.2, 0.6], [0.75, 0.4, 0.45], [0.5, 0.0, 0.5], [0.25, 0.2, 0.35], [0.0, 0.4, 0.2], [0.75, 0.6, 0.05], [0.5, 0.2, 0.1], [0.25, 0.4, 0.95], [0.5, 0.4, 0.7], [0.25, 0.6, 0.55]]}, "structure_after_relaxing": {"cell_angstrom": [[6.8089, -0.6892, -0.0453], [-3.3971, 7.5885, -0.3386], [-1.3134, -0.845, 7.1029]], "symbols": ["Ag", "Sb", "Ag", "Zn", "Ag", "Zn", "Ag", "Zn", "Ag", "Zn", "Ag", "Zn", "Ag", "Sb", "Ag", "Zn", "Ag", "Zn", "Ag", "Zn"], "fractional_positions": [[0.00384, 0.52767, 0.81254], [0.74633, 0.7079, 0.65226], [0.00406, 0.85234, 0.36502], [0.75272, 0.05758, 0.23379], [0.49989, 0.6909, 0.27562], [0.24221, 0.83334, 0.11806], [-0.0, -0.0, -0.0], [0.75779, 0.16666, 0.88194], [0.49794, 0.78314, 0.8992], [0.24728, -0.05758, 0.76621], [-0.00406, 0.14766, 0.63498], [0.7898, 0.34528, 0.46291], [0.5, -0.0, 0.5], [0.25367, 0.2921, 0.34774], [-0.00384, 0.47233, 0.18746], [0.73022, 0.6022, 0.04115], [0.50206, 0.21686, 0.1008], [0.26978, 0.3978, 0.95885], [0.50011, 0.3091, 0.72438], [0.2102, 0.65472, 0.53709]]}, "additives_sites": "One ordered arrangement, the lowest that the learned potential PET-MAD found on relaxing candidates. It also gave the starting volume.", "unused_percentage": "Where the design's additive is \"none\", nothing is added, and the percentage beside it has no effect.", "run_times": ["search of arrangements with the learned potential PET-MAD (20 atoms): 36 s on 16 vCPUs (AMD EPYC).", "r²SCAN relaxation of the cell, 2 runs (20 atoms): 418 to 1,357 s each on 16 vCPUs (AMD EPYC).", "r²SCAN bands in the DFT code (20 atoms): 113 s on 16 vCPUs (AMD EPYC)."]}